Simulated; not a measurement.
{"formula": "Tl3VSe4", "space_group": "I-43m", "property": "surface energy and band edges", "of": {"face": "(3 1 0)", "terminations": ["half a plane of Tl, with half a plane of Se at 2.00 Å, half a plane of Tl at 2.44 Å, half a plane of Se at 2.83 Å and TlV at 3.67 Å beneath it as cut", "half a plane of Se, with half a plane of Tl at 0.44 Å, half a plane of Se at 0.83 Å, TlV at 1.67 Å, 2 Se at 2.47 Å, half a plane of Tl at 2.89 Å and 2 Se at 3.30 Å beneath it as cut"]}, "method": {"name": "r²SCAN+rVV10 on a slab", "program": "dft"}, "notes": ["The cut isn't flat, but goes round some atoms.", "The cut breaks 8.5 Tl–Se (3.16 Å) bonds per nm², for the two new faces together.", "The slab's two sides differ, so its energy and stress are their means, and any pair of numbers is in the order of the terminations.", "The slab is bare and stoichiometric. A learned potential (PET-OMat) chose its cut.", "The values leave out spin–orbit coupling.", "The remaining notes are on the crystal's structure and ground state.", "The gap in r²SCAN+rVV10 is typically 20 to 30% too narrow, by our tests."], "caution": "Some of these results are doubtful; see the notes after them.", "values": {"mean_surface_energy_J_per_m2": null, "ionisation_energy_eV": null, "electron_affinity_eV": null}, "structure": {"cell": {"a": 7.729}, "sites": [["Tl", "6b", 0, 0.5, 0.5], ["V", "2a", 0, 0, 0], ["Se", "8c", 0.1703, 0.1703, 0.1703]], "relaxed_in": "r²SCAN+rVV10", "starting_structure": "a calculated one from the Materials Project", "slab": {"atoms": 64, "thickness_A": 19.6, "surface_cell": {"a": 7.73, "b": 12.82, "gamma": 107.5}}}, "ground_state": {"method": "r²SCAN+rVV10", "program": "dft", "energy_above_hull_meV_per_atom": 0, "magnetic_order": "none"}, "notes_on_the_results": {"notes": ["As cut, the slab seems to have an electric field inside, from a polar cut or from charge that passes between its sides, and it wasn't relaxed. Another termination of this face needn't have one. Such a field tilts a slab's levels, and makes its energy depend on its thickness. So its figures are unreliable, and none is given as a value."], "on_the_method": {"known_error": "None applies, since it gives no value."}}, "run_times": {"this_property": ["The learned potential PET-OMat, first guess at the structure, which DFT may not use (8 atoms): 7 s on 4 vCPUs (Intel Xeon).", "The learned potential PET-OMat, screening and relaxations of candidate slabs, 4 runs (at most 128 atoms): from 50 s to 3.5 min (both of those: 1 face) on 16 vCPUs (AMD EPYC), summing to 9.1 min.", "r²SCAN+rVV10 relaxation in a fixed cell, 2 runs (24 atoms, 9 k-points, cell with vacuum, 5 steps): 10 to 35 s each on 16 vCPUs.", "r²SCAN+rVV10 single point, 4 runs: from 7 s (8 atoms, 45 k-points) to 88 s (24 atoms, 9 k-points, cell with vacuum) on 4 vCPUs, summing to 2.1 min.", "r²SCAN+rVV10 relaxation in a fixed cell, 2 runs (9 k-points, cell with vacuum): 25 s (32 atoms, 5 steps) and 25 s (40 atoms, 4 steps) on 16 vCPUs (AMD EPYC).", "r²SCAN+rVV10 single point, 10 runs (cell with vacuum): from 16 s (40 atoms, 9 k-points) to 5.0 min (64 atoms, 36 k-points) on 16 vCPUs (AMD EPYC), summing to 23 min.", "r²SCAN+rVV10 single point, 6 runs: from 16 s (8 atoms, 60 k-points) to 3.2 min (8 atoms, 1,152 k-points) on 4 vCPUs, summing to 6.9 min.", "r²SCAN+rVV10 single point with band energies, 2 runs (9 k-points, cell with vacuum): 31 s (40 atoms, bands at 10 k-points) and 44 s (32 atoms, bands at 20 k-points) on 16 vCPUs (AMD EPYC).", "r²SCAN+rVV10 single point with band energies, 2 runs (8 atoms, bands at 1 k-point): 6 s (3×3×3 k-mesh) and 7 s (4×4×4 k-mesh) on 4 vCPUs (AMD EPYC).", "HSE06 single point (8 atoms, 4×4×4 k-mesh): 18 s on 16 vCPUs (Intel Xeon).", "HSE06 single point, 2 runs (24 atoms, 4 k-points, cell with vacuum): 27 to 30 s each on 16 vCPUs (AMD EPYC).", "Together these used 10 vCPU-hours.", "These runs were for 6 cuts of its faces together."]}}